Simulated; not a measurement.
{"formula": "CaRh2GaP", "space_group": "I4mm", "property": "relaxed structure and formation energy", "method": {"name": "r²SCAN", "program": "dft", "known_error": "On compounds other than oxides and halides in our tests, it missed measured formation enthalpies by 0.06 eV per atom and volumes by 1.6% on average. Its competing phases and elements may have used one too. Put on one zero, their energies agreed within 0.13 meV per atom in nine of ten, but about one magnetic run in fifty ended in another state."}, "notes": ["A learned potential took the relaxation's first steps, and DFT finished it. No distortion of lower symmetry was looked for, except any that an order of spins or orbitals brings, so the crystal may be unstable against one.", "The hull is built from a list of measured and predicted phases of these elements, in the same method. Most of those were relaxed by a learned potential and then loosely by DFT, which in a few left the potential's cell as it was.", "In our tests the cohesive energies of 22 transition metals missed by 0.4 eV per atom on average, and a compound carries its elements' errors in proportion.", "The states at the Fermi level are averaged over about 0.1 eV.", "Our list of phases has no other structure of this formula, so none was compared."], "structure": {"cell": {"a": 4.07, "c": 10.199}, "sites": [["Ca", "2a", 0, 0, 0], ["Rh", "4b", 0, 0.5, 0.2371], ["Ga", "2a", 0, 0, 0.3762], ["P", "2a", 0, 0, 0.6278]], "relaxed_in": "r²SCAN", "before_relaxation": {"source": "a calculated one from the Open Quantum Materials Database", "space_group": "I4mm", "cell": {"a": 4.105, "c": 10.234}, "sites": [["Ca", "2a", 0, 0, 0], ["Rh", "4b", 0, 0.5, 0.2381], ["Ga", "2a", 0, 0, 0.3788], ["P", "2a", 0, 0, 0.6282]]}}, "values": {"formation_energy_eV_per_atom": -1.025, "energy_above_hull_meV_per_atom": 0, "cohesive_energy_eV_per_atom": 4.86, "band_gap_eV": 0.0, "states_at_fermi_level_per_eV_per_atom": 0.27, "unenhanced_sommerfeld_coefficient_mJ_per_K2_per_mol_of_atoms": 0.64, "density_g_per_cm3": 6.81, "volume_Å3_per_atom": 16.9, "magnetic_order": "none", "dimensions_of_bonding": 3, "is_polar": true, "nearest_neighbours_Å": {"Rh–P": 2.32, "Rh–Ga": 2.48, "Ca–Ga": 3.14}, "neighbours": {"Ca": "4 Ga at 3.14 Å, 4 P at 3.16 Å and 8 Rh (4 at 3.16 and 4 at 3.37 Å)", "Rh": "2 P at 2.32 Å, 2 Ga at 2.48 Å, 4 Rh at 2.88 Å and 4 Ca (2 at 3.16 and 2 at 3.37 Å)", "Ga": "4 Rh at 2.48 Å, 1 P at 2.57 Å and 4 Ca at 3.14 Å", "P": "4 Rh at 2.32 Å, 1 Ga at 2.57 Å and 4 Ca at 3.16 Å"}, "lowest_mixture_of_other_formulas": [{"formula": "CaRhP", "space_group": "P2_13", "share_of_atoms": 0.6, "formation_energy_eV_per_atom": -1.158, "structure_is_from": "OQMD"}, {"formula": "RhGa", "space_group": "Pm-3m", "share_of_atoms": 0.4, "formation_energy_eV_per_atom": -0.727, "structure_is_from": "the Materials Project"}], "energy_above_that_mixture_meV_per_atom": -39}, "notes_on_the_results": {"notes": ["Through its 4 P, Ca shares edges with 4 Ca, and corners with 4 Ca (Ca–P–Ca 131°). That count leaves out Rh and Ga.", "The formation energy is relative to fcc Ca, fcc Rh, α-Ga and black P (measured enthalpies usually start from red P or else from white P, which lies higher).", "The relaxed crystal is itself among the listed phases, one from OQMD.", "No lower state came from starting with parallel spins.", "Its electrons could fill whole bands, but these overlap the next by at least 1.95 eV."]}, "run_times": {"relaxation_and_ground_state": ["The learned potential PET-MAD, first guess at the structure, which DFT may not use (5 atoms): 17 s on 4 vCPUs (AMD EPYC).", "r²SCAN single point, 5 runs (5 atoms): from 8 s (400 k-points, light settings) to 22 s (1,125 k-points) on 4 vCPUs (AMD EPYC), summing to 62 s.", "r²SCAN relaxation (5 atoms, 512 k-points, 6 steps): 15 s on 4 vCPUs (AMD EPYC).", "r²SCAN single point with band energies (5 atoms, 512 k-points, bands at 284 k-points): 28 s on 4 vCPUs (AMD EPYC).", "Together these used 8.1 vCPU-minutes."]}}